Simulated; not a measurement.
{"material": "amorphous SiO₂/largely crystalline HfO₂ with an oxide layer of 50% Ho and 50% Lu", "family": "dipole layers between amorphous silica and largely crystalline hafnia", "design": {"dopant": "Lu", "codopant": "Ho", "share": 50}, "added_cations_1e14_per_cm2": {"Ho": 3.63, "Lu": 3.63}, "method": "Learned potentials made this structure. NEP89 quenched the two films, and PET-MAD relaxed them, and then, with every mass set to 25 u, melted the middle of the stack at 5000 K, held it at 3200 K for 4.5 ps, cooled it to 1400 K in 9 ps and then to 100 K, and relaxed it. r²SCAN in our DFT code at 500 eV (PAW, Γ point, dipole correction) then relaxed it for up to 12 steps, towards 0.12 eV/Å. Atoms tagged 0 stayed where the potentials put them, and those tagged 2 moved as one body. The undoped stacks' and crystalline oxides' values were calculated beforehand in our DFT code, with the same PAW files. A threshold shift is the vacuum step of a blank, which is the same stack with a layer of HfO₂, less this stack's. The learned potential is poor for open 4f shells, so it melted Y in place of Ho, and only the DFT relaxation tells the two apart. There Ho is trivalent, with its 4f electrons held in the core, so their levels are left out of the gap.", "check_against_measurements": "This method missed its check: for six elements, differences between mean shifts were 0.32 V off, where 0.25 was allowed and predicting no change gives 0.44. That supports a large change's direction, and not its size. The other quantities are unchecked. No measured shift was compared for Ho. No measured shift was compared for Lu.", "limits": "There is no silicon channel, gate metal or fixed charge, and the layer was put at the interface by hand. The potentials have no explicit long-range electrostatics. PET-MAD's energies favour large dipoles more than r²SCAN's do, so it probably exaggerates differences between layers. The slab's free faces can set its gap. The melt's height is fixed by an assumed volume for each oxide, which the added thickness mostly repeats.", "note": "This is one small glass. Its step scatters from glass to glass by 0.6 to 1.2 V, depending on the layer, so only the mean of many is a prediction. A state's shares are as our DFT code divides it among the atoms, and another division would give other shares.", "caution": "Some of these results are doubtful; see the notes after them.", "zero_of_the_shifts": "The blank only adds HfO₂ to HfO₂, which should shift nothing, yet its vacuum step lies 0.26 ± 0.05 V from that of the stack with no layer, for an unknown cause. So the zero of these shifts is unsure by about that much, and those from the blank were mostly more negative than the measured ones. This layer's mean shift is negative from the blank and positive from the stack with no layer, so the calculation doesn't show which way it moves a threshold.", "threshold_shift_of_all_cells_V": {"mean": -0.219, "standard_error": 0.072, "cells": 128, "mean_from_the_stack_with_no_layer": 0.046}, "r2SCAN": {"vacuum_step_hafnia_less_silica_eV": -0.338, "slab_gap_eV": 3.935, "highest_filled_state_shares": {"O": 0.95, "Si": 0.0, "Hf": 0.05, "Ho": 0.0, "Lu": 0.0}, "lowest_empty_state_shares": {"O": 0.55, "Si": 0.03, "Hf": 0.25, "Ho": 0.15, "Lu": 0.02}, "threshold_shift_V": -1.206, "largest_force_left_eV_per_angstrom": 0.498, "dopants": {"Ho": {"effective_coordination_number": 4.6, "oxygen_bond_angstrom": 2.214, "share_of_its_oxygens_on_Si": 0.5, "share_of_its_oxygens_on_Hf": 0.44}, "Lu": {"effective_coordination_number": 5.4, "oxygen_bond_angstrom": 2.204, "share_of_its_oxygens_on_Si": 0.21, "share_of_its_oxygens_on_Hf": 0.74}}, "Si_O_Si_bridges": 43, "oxygens_on_one_Si": 10, "O_O_bonds": 0}, "structure_from_the_learned_potentials": {"cell_angstrom": [10.5, 10.5, 29.0], "elements": "O Si Si Si O O O Si O O O O O O O Si O O Si Si O O Si O O Si O O Si O Si O Si O Si O O O Si O O O O O Si Si O O O Si O O O O Si O O Si O O O O O Si O Si O Si Si Si O O O O O Hf O Hf O O Hf Hf Hf Hf Hf O O O Hf O O O O Hf O Hf O O O O O O O O O O O O O Hf O Hf Hf O Hf Hf O O O O Hf Hf O O O Hf O O Hf O Hf Hf Hf O O O Hf O O O O Hf O O Ho O O O O O Lu Ho O Ho O Lu O O Lu O O O Ho Lu", "tags": "11101010011010101100010010001110100001111110111101101010100001010011101011112111111121212122222122121222122212212221111121112221112222112212212111111111111111111111", "positions_angstrom": [[1.635, 1.684, 12.723], [7.584, 9.877, 10.051], [3.374, 7.134, 10.367], [6.634, 8.382, 7.393], [4.05, 2.747, 13.467], [3.826, 2.789, 8.708], [9.207, 9.827, 9.834], [9.465, 2.589, 8.161], [0.504, 2.255, 7.697], [8.899, 7.152, 12.306], [2.298, 7.331, 9.12], [0.215, 10.23, 7.655], [7.338, 9.194, 11.494], [9.564, 5.928, 5.974], [7.3, 0.996, 10.379], [0.152, 10.073, 6.019], [0.887, 4.67, 12.396], [4.972, 3.968, 10.797], [8.408, 1.641, 5.724], [4.251, 2.934, 7.169], [5.741, 6.997, 7.395], [3.631, 0.245, 13.63], [5.97, 5.375, 7.316], [7.142, 5.053, 6.252], [6.807, 5.836, 11.262], [5.689, 0.572, 5.986], [8.088, 7.968, 6.85], [10.138, 7.206, 8.284], [10.364, 10.428, 10.83], [2.729, 5.872, 11.227], [5.757, 5.264, 10.168], [8.391, 1.663, 7.359], [3.836, 2.882, 10.305], [6.766, 9.087, 8.835], [2.854, 0.858, 6.032], [1.548, 0.157, 5.36], [4.211, 0.313, 5.316], [1.031, 0.597, 9.894], [0.772, 6.769, 9.318], [7.321, 2.684, 14.563], [4.74, 6.457, 9.799], [0.24, 9.365, 11.988], [2.378, 3.431, 10.718], [4.683, 4.481, 6.869], [10.42, 7.764, 12.219], [7.39, 9.166, 13.137], [7.653, 5.204, 13.665], [9.274, 2.563, 9.752], [3.076, 2.492, 6.107], [8.226, 3.659, 13.686], [0.805, 5.139, 9.518], [6.43, 4.784, 8.752], [0.365, 7.235, 10.783], [9.149, 4.119, 7.765], [7.497, 6.419, 12.601], [2.651, 0.53, 7.642], [3.661, 8.369, 11.309], [9.586, 7.378, 6.751], [9.504, 0.503, 5.326], [8.792, 3.213, 5.325], [6.974, 1.133, 5.136], [3.921, 1.517, 11.191], [6.045, 9.573, 6.48], [3.213, 1.52, 12.704], [5.433, 1.809, 7.023], [8.686, 4.574, 6.271], [9.59, 1.057, 11.78], [8.463, 1.982, 11.011], [1.496, 4.77, 10.936], [1.196, 0.878, 8.276], [8.102, 3.108, 12.107], [10.424, 8.464, 5.853], [8.795, 0.18, 16.532], [3.203, 7.361, 18.115], [2.408, 10.072, 17.76], [5.072, 6.486, 18.605], [10.104, 1.218, 22.049], [2.994, 8.974, 19.558], [4.86, 7.821, 20.189], [8.175, 2.551, 20.029], [5.006, 1.311, 18.298], [8.471, 1.515, 18.134], [10.128, 8.974, 19.766], [6.521, 9.106, 19.691], [6.604, 4.997, 23.438], [7.072, 5.415, 18.764], [4.855, 8.949, 23.802], [4.574, 10.209, 19.458], [4.855, 7.581, 22.332], [1.326, 7.239, 16.1], [3.1, 3.747, 21.852], [6.604, 6.465, 22.043], [10.107, 3.746, 21.855], [10.103, 4.996, 23.441], [3.102, 1.218, 22.047], [9.695, 9.083, 15.849], [4.851, 3.7, 23.802], [1.356, 8.946, 23.804], [5.327, 6.046, 16.651], [10.103, 6.466, 22.047], [2.01, 4.899, 15.195], [1.356, 3.699, 23.814], [1.353, 0.888, 23.864], [8.354, 0.892, 23.863], [6.16, 10.08, 13.619], [8.35, 6.144, 23.861], [6.611, 3.744, 21.855], [4.855, 0.89, 23.856], [6.536, 7.914, 18.089], [4.854, 2.331, 22.331], [6.611, 8.994, 21.849], [2.72, 10.472, 15.827], [1.353, 7.58, 22.329], [1.353, 6.142, 23.862], [8.354, 7.583, 22.33], [0.159, 5.884, 14.956], [0.798, 9.979, 15.134], [8.307, 8.187, 20.201], [1.77, 1.83, 15.585], [9.042, 7.118, 15.473], [10.104, 10.243, 23.435], [1.069, 6.657, 17.994], [3.704, 8.799, 15.286], [4.889, 2.459, 20.11], [3.106, 6.466, 22.047], [6.606, 10.246, 23.434], [10.106, 8.995, 21.848], [4.707, 4.935, 19.746], [6.602, 3.742, 19.712], [10.37, 5.289, 16.96], [1.353, 2.333, 22.338], [8.356, 2.335, 22.336], [3.103, 10.242, 23.434], [8.359, 3.7, 23.813], [10.076, 8.192, 17.852], [6.858, 0.258, 18.666], [3.103, 4.995, 23.439], [6.608, 1.217, 22.044], [9.631, 0.28, 19.189], [4.856, 6.143, 23.864], [8.357, 8.949, 23.805], [3.068, 3.673, 19.731], [3.103, 8.994, 21.847], [1.23, 7.536, 19.943], [0.155, 1.452, 14.166], [3.079, 2.381, 18.15], [0.67, 7.247, 13.524], [4.021, 6.51, 13.784], [4.594, 0.898, 16.359], [1.419, 10.046, 20.134], [3.467, 6.811, 15.787], [3.02, 4.718, 13.261], [1.492, 2.556, 20.272], [7.556, 6.314, 16.881], [10.247, 2.397, 17.654], [1.371, 3.536, 16.851], [6.545, 2.662, 17.931], [2.077, 4.902, 18.449], [1.144, 1.143, 18.806], [6.661, 7.644, 13.337], [8.72, 9.453, 13.977], [9.723, 3.757, 14.355], [5.58, 1.456, 14.529], [4.418, 8.603, 13.257]]}, "structure_after_r2SCAN": {"cell_angstrom": [10.5, 10.5, 29.0], "elements": "O Si Si Si O O O Si O O O O O O O Si O O Si Si O O Si O O Si O O Si O Si O Si O Si O O O Si O O O O O Si Si O O O Si O O O O Si O O Si O O O O O Si O Si O Si Si Si O O O O O Hf O Hf O O Hf Hf Hf Hf Hf O O O Hf O O O O Hf O Hf O O O O O O O O O O O O O Hf O Hf Hf O Hf Hf O O O O Hf Hf O O O Hf O O Hf O Hf Hf Hf O O O Hf O O O O Hf O O Ho O O O O O Lu Ho O Ho O Lu O O Lu O O O Ho Lu", "tags": "11101010011010101100010010001110100001111110111101101010100001010011101011112111111121212122222122121222122212212221111121112221112222112212212111111111111111111111", "positions_angstrom": [[1.438, 1.334, 12.517], [7.538, 9.84, 10.052], [3.29, 6.94, 10.386], [6.634, 8.382, 7.393], [3.74, 2.538, 13.412], [3.826, 2.789, 8.708], [9.162, 9.716, 9.873], [9.465, 2.589, 8.161], [0.504, 2.255, 7.697], [8.79, 7.191, 11.964], [2.321, 7.126, 9.053], [0.215, 10.23, 7.655], [7.117, 9.258, 11.493], [9.564, 5.928, 5.974], [7.246, 0.964, 10.212], [0.152, 10.073, 6.019], [0.638, 4.478, 12.26], [4.935, 3.811, 10.798], [8.408, 1.641, 5.724], [4.251, 2.934, 7.169], [5.741, 6.997, 7.395], [3.486, 0.029, 13.514], [5.97, 5.375, 7.316], [7.142, 5.053, 6.252], [6.81, 5.573, 11.282], [5.689, 0.572, 5.986], [8.088, 7.968, 6.85], [10.138, 7.206, 8.284], [10.332, 10.38, 10.815], [2.602, 5.668, 11.198], [5.716, 5.112, 10.19], [8.391, 1.663, 7.359], [3.771, 2.768, 10.304], [6.766, 9.087, 8.835], [2.854, 0.858, 6.032], [1.548, 0.157, 5.36], [4.211, 0.313, 5.316], [0.984, 0.557, 9.872], [0.766, 6.691, 9.283], [6.777, 2.856, 14.419], [4.708, 6.322, 9.885], [0.187, 9.338, 12.009], [2.276, 3.275, 10.663], [4.683, 4.481, 6.869], [10.331, 7.724, 12.122], [7.208, 9.045, 13.112], [8.128, 5.122, 13.506], [9.257, 2.562, 9.746], [3.076, 2.492, 6.107], [8.04, 3.417, 13.604], [0.682, 5.064, 9.464], [6.43, 4.784, 8.752], [0.463, 7.263, 10.736], [9.149, 4.119, 7.765], [7.562, 6.307, 12.488], [2.651, 0.53, 7.642], [3.5, 8.185, 11.33], [9.586, 7.378, 6.751], [9.504, 0.503, 5.326], [8.792, 3.213, 5.325], [6.974, 1.133, 5.136], [3.824, 1.362, 11.116], [6.045, 9.573, 6.48], [3.017, 1.281, 12.586], [5.433, 1.809, 7.023], [8.686, 4.574, 6.271], [9.457, 0.98, 11.707], [8.365, 1.917, 10.918], [1.357, 4.599, 10.855], [1.196, 0.878, 8.276], [7.852, 2.94, 12.029], [10.424, 8.464, 5.853], [8.246, -0.189, 16.46], [2.651, 6.967, 17.983], [2.042, 9.774, 17.646], [4.568, 6.118, 18.451], [9.529, 0.827, 21.901], [2.474, 8.605, 19.427], [4.318, 7.426, 20.037], [7.619, 2.197, 19.902], [4.485, 0.935, 18.22], [7.941, 1.163, 18.029], [9.565, 8.624, 19.649], [5.968, 8.755, 19.582], [6.029, 4.606, 23.29], [6.531, 5.073, 18.613], [4.28, 8.558, 23.654], [4.059, 9.839, 19.409], [4.28, 7.19, 22.184], [0.758, 7.01, 16.026], [2.524, 3.356, 21.704], [6.028, 6.074, 21.895], [9.532, 3.356, 21.707], [9.528, 4.605, 23.293], [2.527, 0.827, 21.899], [9.319, 8.814, 15.817], [4.276, 3.309, 23.654], [0.781, 8.555, 23.656], [4.852, 5.784, 16.49], [9.528, 6.075, 21.9], [1.534, 4.728, 15.063], [0.781, 3.308, 23.666], [0.778, 0.498, 23.716], [7.778, 0.501, 23.715], [5.973, 9.84, 13.764], [7.775, 5.753, 23.713], [6.036, 3.354, 21.707], [4.28, 0.499, 23.708], [6.007, 7.599, 17.961], [4.279, 1.94, 22.183], [6.036, 8.603, 21.701], [2.374, 10.243, 15.742], [0.778, 7.19, 22.181], [0.778, 5.752, 23.714], [7.779, 7.192, 22.182], [-0.34, 5.72, 14.807], [0.447, 9.723, 15.154], [7.748, 7.808, 20.067], [1.432, 1.572, 15.369], [8.55, 6.982, 15.336], [9.529, 9.852, 23.287], [0.518, 6.292, 17.889], [3.26, 8.542, 15.177], [4.334, 2.096, 19.972], [2.53, 6.076, 21.899], [6.031, 9.855, 23.286], [9.531, 8.604, 21.7], [4.137, 4.541, 19.519], [6.048, 3.386, 19.567], [9.775, 5.006, 16.725], [0.778, 1.943, 22.19], [7.781, 1.944, 22.188], [2.528, 9.851, 23.286], [7.784, 3.31, 23.665], [9.5, 7.82, 17.762], [6.322, -0.095, 18.564], [2.528, 4.604, 23.291], [6.032, 0.826, 21.896], [9.098, -0.065, 19.078], [4.28, 5.752, 23.716], [7.782, 8.558, 23.657], [2.484, 3.3, 19.562], [2.528, 8.603, 21.699], [0.668, 7.156, 19.811], [-0.106, 0.993, 13.916], [2.532, 2.022, 17.998], [0.38, 7.08, 13.462], [3.721, 6.262, 13.743], [4.219, 0.63, 16.237], [0.878, 9.659, 19.954], [2.945, 6.564, 15.687], [2.697, 4.48, 13.253], [0.929, 2.17, 20.12], [7.087, 6.127, 16.814], [9.73, 2.027, 17.489], [0.76, 3.208, 16.588], [6.007, 2.3, 17.809], [1.428, 4.502, 18.291], [0.632, 0.779, 18.643], [6.607, 7.446, 13.215], [8.594, 9.37, 13.841], [9.478, 3.064, 14.283], [5.274, 1.285, 14.502], [4.241, 8.357, 13.283]]}, "notes_on_the_results": {"known_limit": "Where our DFT code holds a lanthanide's 4f shell in the core, it uses pslibrary's PAW files with an added f projector. That projector was set by agreement with VASP, so a repeat in VASP isn't wholly independent. "}, "run_times": ["melt and quench of 2 cells with the learned potential PET-MAD, 64 runs (164 atoms): 3,390 to 8,119 s each on 4 vCPUs (AMD EPYC).", "r²SCAN relaxation in our DFT code, 128 runs (164 atoms): 139 to 1,400 s each on 16 vCPUs (AMD EPYC, Intel Xeon).", "HSE06 single point in our DFT code, 4 runs (164 atoms): 642 to 1,086 s each on 16 vCPUs (AMD EPYC, Intel Xeon)."]}